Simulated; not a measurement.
{"formula": "CsTaN2", "space_group": "I-42d", "property": "refractive index and optical absorption", "method": {"name": "r²SCAN by independent particles, moved to HSE06's gap, without excitons, local fields, phonons or spin–orbit coupling", "program": "dft", "known_error": "In our tests on 54 crystals with direct gaps over 1.2 eV, it missed the refractive index measured below the gap by 3% on average, while Abbe numbers were about a quarter too high, and absorption near the edge was often only half the measured."}, "notes": ["The onsets share the error of HSE06's gap. In our tests on 150 semiconductors to which it gave 1 to 4 eV, HSE06 missed the measured gap by 0.3 eV on average, and was up to about 1 eV too narrow in ionic ones.", "Coordinates of k are in the reciprocal axes of the conventional cell.", "The remaining notes are on the crystal's structure and ground state.", "The gap in r²SCAN is typically 20 to 30% too narrow, by our tests."], "caution": "Some of these results are doubtful; see the notes after them.", "values": {"refractive_index_at_long_wavelengths": 2.31, "electronic_permittivity": 5.36, "refractive_index_at_589_nm": 2.47, "birefringence_at_long_wavelengths": 0.004, "birefringence_at_589_nm": 0.005, "abbe_number": 10, "onset_of_direct_absorption_at_1_per_μm_eV": 3.26, "onset_above_band_gap_eV": 0.07, "onset_of_direct_absorption_at_10_per_μm_eV": 3.51, "direct_absorption_at_589_nm_per_μm": 0, "efficiency_of_an_ideal_solar_cell_0.5_μm_thick_by_direct_absorption_percent": 2.4}, "structure": {"cell": {"a": 6.212, "c": 8.834}, "sites": [["Cs", "4a", 0, 0, 0], ["Ta", "4b", 0, 0, 0.5], ["N", "8d", 0.4514, 0.25, 0.125]], "relaxed_in": "r²SCAN", "starting_structure": "a calculated one from the Materials Project"}, "ground_state": {"method": "r²SCAN", "program": "dft", "energy_above_hull_meV_per_atom": 0, "magnetic_order": "none"}, "notes_on_the_results": {"notes": ["Every transition is moved up by 0.63 eV, which makes the least direct gap 3.26 eV, as in HSE06. The band gap in HSE06 is 3.20 eV, and without phonons nothing is absorbed between the two.", "The transition across r²SCAN's least direct gap, at a point near k = (0, 0, 0.13), is allowed: its Kane energy 2|p|²/m is 3.42 eV, as a mean over polarisations (5.1 across c and 0.00 along c). That is summed over the 2 transitions within about 0.03 eV of the lowest.", "Some polarisation reaches 1 per μm at 3.26 eV, and at 3.39 eV all of them do, a spread of 0.13 eV. By axis, it is first reached at 3.26 eV across c and 3.39 eV along c.", "Up to 10 eV, the mean ε₂, smoothed by 0.1 eV, has peaks of 7.9 at 4.6 eV and 5.7 at 8.6 eV.", "Sunlight (AM1.5G) offers 1.1 mA/cm² above the band gap of 3.20 eV, of which a film 500 nm thick on a mirror, with no reflection at its front, absorbs 0.9 by direct transitions. With only the radiative loss of a perfect absorber with that gap, a film's efficiency would be 2.4%.", "Spin–orbit coupling, which is left out, narrows the least direct gap by 0.07 eV, and may move the onsets by as much."]}, "run_times": {"this_property": ["HSE06 single point with band energies (8 atoms, 75 k-points, bands at 3 k-points): 15 s on 16 vCPUs (AMD EPYC).", "r²SCAN single point with independent-particle optics (8 atoms, 5×5×5 k-mesh, 75 bands, k·p interpolation between the k-points): 16 s on 4 vCPUs (AMD EPYC).", "r²SCAN single point with independent-particle optics (8 atoms, 5×5×5 k-mesh, 1 k-point for the optics, 26 empty bands): 8 s on 4 vCPUs (AMD EPYC).", "Together these used 5.6 vCPU-minutes."]}}